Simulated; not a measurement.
{"formula": "VO(PO4)", "space_group": "P4/n", "property": "relaxed structure and formation energy", "method": {"name": "r²SCAN+rVV10", "program": "dft", "known_error": "On layered crystals in our tests, it missed measured formation enthalpies by 0.08 eV per atom and volumes by 1.9% on average. Its competing phases and elements may have used any of our builds. Put on one zero, their energies agreed within 0.13 meV per atom in nine of ten, but about one magnetic run in fifty ended in another state."}, "notes": ["The hull is built from a list of measured and predicted phases of these elements, in the same method. Most of those were relaxed by a learned potential and then loosely by DFT, which in a few left the potential's cell as it was.", "In our tests the cohesive energies of 22 transition metals missed by 0.4 eV per atom on average, and a compound carries its elements' errors in proportion.", "A label such as O1 counts that element's sites, in the structure's order.", "The formation energy is relative to bcc V, black P (measured enthalpies usually start from red P or else from white P, which lies higher) and O₂ molecules.", "The gap in r²SCAN+rVV10 is typically 20 to 30% too narrow, by our tests."], "structure": {"origin_choice": 2, "cell": {"a": 6.16, "c": 4.156}, "sites": [["V", "2c", 0.25, 0.25, 0.1235], ["P", "2a", 0.25, 0.75, 0], ["O", "2c", 0.25, 0.25, 0.7458], ["O", "8g", 0.0486, 0.7272, 0.7845]], "relaxed_in": "r²SCAN+rVV10", "before_relaxation": {"source": "a calculated one from the Materials Project", "space_group": "P4/n", "origin_choice": 2, "cell": {"a": 6.185, "c": 4.217}, "sites": [["V", "2c", 0.25, 0.25, 0.1226], ["P", "2a", 0.25, 0.75, 0], ["O", "2c", 0.25, 0.25, 0.7453], ["O", "8g", 0.0491, 0.7379, 0.788]]}}, "values": {"formation_energy_eV_per_atom": -2.456, "energy_above_hull_meV_per_atom": 21, "cohesive_energy_eV_per_atom": 5.7, "band_gap_eV": 1.84, "gap_is_direct": false, "least_direct_gap_eV": 2.06, "density_g_per_cm3": 3.41, "volume_Å3_per_atom": 11.26, "magnetic_order": "none", "dimensions_of_bonding": 2, "is_polar": false, "nearest_neighbours_Å": {"P–O": 1.54, "V–O": 1.57}, "neighbours": {"V": "5 O (1 at 1.57 and 4 at 1.88 Å) [VO₅ square pyramid]", "P": "4 O at 1.54 Å", "O1": "1 V at 1.57 Å", "O2": "1 P at 1.54 Å and 1 V at 1.88 Å (P–O–V 132°)"}, "lowest_mixture_of_other_formulas": [{"formula": "V2(PO4)3", "space_group": "P2_1/c", "share_of_atoms": 0.809, "formation_energy_eV_per_atom": -2.442, "structure_is_from": "the Materials Project"}, {"formula": "V2O5", "space_group": "P4/n", "share_of_atoms": 0.167, "formation_energy_eV_per_atom": -2.507, "structure_is_from": "our own calculations"}, {"formula": "O2", "space_group": "C2/m", "share_of_atoms": 0.024, "formation_energy_eV_per_atom": -0.068, "structure_is_from": "the Materials Project"}], "energy_above_that_mixture_meV_per_atom": -59}, "measured": ["Measured on VOPO4 (phase not stated): formation enthalpy -1658.5 kJ/mol (298 K).", "Measured on VPO5 (Pnma): volume 11.87 Å³/atom (diffraction)."], "notes_on_the_results": {"notes": ["DFT reaches this structure both by itself and after a learned potential has taken the relaxation's first steps. No distortion of lower symmetry was looked for, except any that an order of spins or orbitals brings, so the crystal may be unstable against one.", "Through its 5 O, V shares corners with 4 P. Through its 4 O, P shares corners with 4 V.", "The strongest bonds, judged by their lengths, form layers, and the shortest contact between those is V–O at 2.59 Å.", "The crystal lies 21 meV per atom above another structure of this formula, one from the Materials Project in space group P4/n too but with its atoms arranged differently. That structure has a formation energy of −2.477 eV per atom and 10.9 Å³ per atom, and is listed with 14 atoms in its primitive cell. On its own mesh of k-points, that structure's gap is 2.3 eV in r²SCAN+rVV10.", "The V₂O₅ in the mixture lies 13 meV per atom below a measured form, which is in space group Pmmn (COD 2020756).", "No moments survive from a start with parallel spins.", "The band gap is indirect, from Γ to M. The least direct gap lies at Γ."]}, "run_times": {"relaxation_and_ground_state": ["The learned potential PET-OMat, first guess at the structure, which DFT may not use (14 atoms): 8 s on 4 vCPUs (AMD EPYC).", "r²SCAN+rVV10 single point, 2 runs (14 atoms, spin-polarised): 9 s (48 k-points) and 9 s (54 k-points) on 4 vCPUs (AMD EPYC).", "r²SCAN+rVV10 relaxation, 3 runs (14 atoms): from 9 s (54 k-points, 3 steps) to 18 s (48 k-points, 10 steps) on 4 vCPUs (AMD EPYC), summing to 42 s.", "r²SCAN+rVV10 relaxation (14 atoms, 216 k-points, 2 steps): 7 s on 16 vCPUs (AMD EPYC).", "r²SCAN+rVV10 single point with band energies (14 atoms, 54 k-points, bands at 67 k-points): 9 s on 16 vCPUs (AMD EPYC).", "r²SCAN+rVV10 single point with band energies (14 atoms, 54 k-points, bands at 6 k-points): 5 s on 4 vCPUs (AMD EPYC).", "Together these used 9.1 vCPU-minutes."]}}